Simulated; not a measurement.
{"material": "amorphous SiO₂/largely crystalline HfO₂ with an oxide layer of 75% Ge and 25% B", "family": "dipole layers between amorphous silica and largely crystalline hafnia", "design": {"dopant": "Ge", "codopant": "B", "share": 25}, "added_cations_1e14_per_cm2": {"B": 1.81, "Ge": 5.44}, "method": "Learned potentials made this structure. NEP89 quenched the two films, and PET-MAD relaxed them, and then, with every mass set to 25 u, melted the middle of the stack at 5000 K, held it at 3200 K for 4.5 ps, cooled it to 1400 K in 9 ps and then to 100 K, and relaxed it. r²SCAN at 500 eV (PAW, Γ point, dipole correction) then relaxed it for up to 12 steps, towards 0.12 eV/Å. Atoms tagged 0 stayed where the potentials put them, and those tagged 2 moved as one body. The undoped stacks' and crystalline oxides' values were calculated beforehand in the DFT code, with the same PAW files. A threshold shift is the vacuum step of a blank, which is the same stack with a layer of HfO₂, less this stack's.", "check_against_measurements": "This method missed its check: for six elements, differences between mean shifts were 0.32 V off, where 0.25 was allowed and predicting no change gives 0.44. That supports a large change's direction, and not its size. The other quantities are unchecked. No measured shift was compared for B. No measured shift was compared for Ge.", "limits": "There is no silicon channel, gate metal or fixed charge, and the layer was put at the interface by hand. The potentials have no explicit long-range electrostatics. PET-MAD's energies favour large dipoles more than r²SCAN's do, so it probably exaggerates differences between layers. The slab's free faces can set its gap. The melt's height is fixed by an assumed volume for each oxide, which the added thickness mostly repeats.", "note": "This is one small glass. Its step scatters from glass to glass by 0.6 to 1.2 V, depending on the layer, so only the mean of many is a prediction. A state's shares are as the DFT code divides it among the atoms, and another division would give other shares.", "zero_of_the_shifts": "The blank only adds HfO₂ to HfO₂, which should shift nothing, yet its vacuum step lies 0.26 ± 0.05 V from that of the stack with no layer, for an unknown cause. So the zero of these shifts is unsure by about that much, and those from the blank were mostly more negative than the measured ones. This layer's mean shift is negative from the blank and positive from the stack with no layer, so the calculation doesn't show which way it moves a threshold.", "threshold_shift_of_all_cells_V": {"mean": -0.161, "standard_error": 0.087, "cells": 124, "mean_from_the_stack_with_no_layer": 0.099}, "r2SCAN": {"vacuum_step_hafnia_less_silica_eV": -2.439, "slab_gap_eV": 2.534, "highest_filled_state_shares": {"O": 0.96, "Si": 0.03, "Hf": 0.01, "Ge": 0.0, "B": 0.0}, "lowest_empty_state_shares": {"O": 0.51, "Si": 0.0, "Hf": 0.06, "Ge": 0.43, "B": 0.0}, "threshold_shift_V": 0.764, "largest_force_left_eV_per_angstrom": 1.426, "dopants": {"B": {"effective_coordination_number": 2.96, "oxygen_bond_angstrom": 1.365, "share_of_its_oxygens_on_Si": 0.2, "share_of_its_oxygens_on_Hf": 0.6}, "Ge": {"effective_coordination_number": 4.19, "oxygen_bond_angstrom": 1.783, "share_of_its_oxygens_on_Si": 0.26, "share_of_its_oxygens_on_Hf": 0.74}}, "Si_O_Si_bridges": 42, "oxygens_on_one_Si": 12, "O_O_bonds": 0}, "structure_from_the_learned_potentials": {"cell_angstrom": [10.5, 10.5, 29.0], "elements": "O O O Si O O O Si Si Si O O O O Si O O O O O O O O O O Si Si O O O Si Si O Si O O Si O O O Si Si Si O Si O O Si O O O O O O O O Si O Si O O Si Si O Si O Si Si O Si O O O Hf O O Hf O O Hf O O O Hf O O Hf Hf Hf O O Hf Hf O O O Hf Hf O O O O O O O Hf O Hf Hf Hf O O O O O O O Hf O O Hf O O Hf O Hf O O O Hf Hf O Hf O O O O O O O O Hf Hf O O O O Ge O O Ge O O O Ge O B Ge O O Ge Ge O B O O O", "tags": "10011101101011011000001010011010111000100000101001110010001011000011011122122111111212222111221121222212211112121222111122112111111121211222212111111111111111111111111", "positions_angstrom": [[7.727, 0.439, 12.562], [8.244, 7.063, 5.238], [1.873, 1.411, 7.057], [3.402, 3.956, 14.217], [1.925, 5.492, 12.534], [2.446, 6.49, 10.218], [1.326, 9.439, 7.326], [7.21, 6.29, 10.975], [9.745, 2.605, 9.715], [7.905, 9.722, 8.533], [6.46, 2.694, 13.072], [9.821, 8.393, 6.516], [8.558, 6.909, 11.666], [4.279, 4.084, 12.79], [4.308, 3.884, 6.446], [1.922, 8.412, 12.338], [5.467, 3.132, 10.526], [9.495, 9.501, 8.863], [7.973, 9.884, 5.322], [5.726, 4.216, 5.723], [7.394, 2.097, 5.59], [3.8, 10.243, 7.551], [0.238, 1.447, 13.403], [7.485, 3.846, 7.639], [7.466, 5.912, 9.419], [7.238, 3.66, 6.027], [0.405, 1.994, 6.806], [0.433, 2.365, 10.805], [6.607, 5.027, 11.774], [1.698, 5.361, 7.793], [5.054, 8.034, 11.938], [2.68, 9.256, 8.174], [3.231, 4.212, 10.418], [2.554, 9.494, 11.328], [8.446, 1.82, 10.287], [7.784, 0.582, 7.652], [1.443, 4.853, 6.262], [3.001, 4.612, 5.752], [9.338, 4.262, 18.077], [8.394, 4.509, 5.248], [8.338, 4.94, 8.497], [3.43, 1.327, 7.447], [1.965, 6.646, 8.732], [0.536, 7.417, 8.789], [8.362, 0.389, 11.099], [4.382, 4.26, 8.05], [9.345, 4.166, 9.516], [0.031, 8.687, 7.919], [7.431, 8.528, 7.495], [2.263, 9.541, 9.715], [4.176, 9.268, 11.384], [5.837, 8.613, 13.252], [0.649, 3.451, 6.17], [0.347, 5.81, 5.459], [7.427, 9.962, 10.066], [4.195, 2.248, 6.359], [9.213, 5.822, 5.774], [9.158, 5.789, 7.401], [5.734, 3.688, 12.073], [9.852, 1.128, 5.926], [4.085, 6.68, 12.178], [0.571, 1.093, 11.865], [8.248, 0.815, 6.099], [3.086, 7.684, 8.113], [8.273, 8.459, 6.079], [10.147, 2.132, 8.202], [3.009, 5.522, 11.378], [4.246, 3.376, 9.472], [3.798, 1.894, 8.919], [4.299, 1.337, 15.669], [9.549, 7.879, 13.658], [6.133, 7.498, 10.884], [9.104, 0.96, 21.486], [5.18, 9.797, 22.187], [4.922, 2.383, 19.721], [3.907, 2.654, 23.385], [5.38, 6.117, 21.874], [9.362, 9.856, 19.578], [9.409, 7.91, 21.149], [3.109, 4.591, 19.399], [4.444, 4.334, 17.832], [8.568, 8.474, 17.354], [8.745, 6.15, 15.694], [2.8, 7.68, 23.131], [1.086, 6.804, 15.234], [1.012, 4.33, 21.692], [5.274, 2.584, 21.844], [7.734, 0.917, 23.023], [0.342, 6.326, 21.674], [7.084, 0.347, 18.161], [1.72, 4.801, 17.781], [5.964, 2.902, 17.984], [2.56, 4.333, 22.994], [3.361, 9.635, 23.58], [8.921, 3.863, 21.273], [7.229, 6.581, 20.822], [10.442, 2.528, 21.951], [8.71, 1.25, 19.175], [5.979, 8.066, 22.676], [6.828, 5.905, 23.372], [3.766, 4.237, 21.349], [6.294, 4.303, 21.467], [10.405, 2.318, 19.823], [8.694, 9.438, 22.985], [1.106, 8.275, 22.222], [8.477, 4.018, 16.203], [7.457, 2.826, 19.366], [3.566, 0.952, 19.158], [8.15, 4.846, 19.66], [7.955, 7.539, 22.546], [4.151, 9.583, 19.689], [9.103, 2.587, 23.504], [1.158, 1.867, 16.173], [1.429, 2.663, 23.557], [1.53, 6.089, 23.435], [1.084, 0.671, 22.016], [1.079, 8.587, 19.667], [9.812, 7.914, 18.998], [0.558, 9.521, 15.82], [4.624, 6.214, 19.57], [10.191, 9.767, 21.423], [3.834, 7.707, 21.473], [2.946, 7.209, 17.606], [9.823, 7.996, 15.629], [6.118, 10.474, 23.762], [0.504, 3.019, 17.921], [6.855, 4.912, 18.062], [2.339, 2.699, 19.101], [9.799, 6.022, 19.813], [2.988, 7.893, 19.503], [7.471, 1.437, 14.258], [9.516, 1.696, 17.493], [7.866, 4.231, 22.87], [3.302, 5.412, 14.908], [6.397, 0.856, 21.458], [2.056, 6.167, 20.255], [6.882, 4.922, 15.205], [6.628, 2.67, 23.353], [9.258, 5.963, 22.882], [3.784, 0.858, 21.509], [3.985, 5.945, 23.393], [2.448, 7.032, 13.737], [2.659, 1.054, 23.155], [0.185, 7.123, 17.408], [9.946, 0.014, 11.347], [2.116, 0.113, 18.04], [8.12, 10.246, 15.359], [1.656, 6.282, 16.845], [3.094, 0.305, 15.385], [5.48, 0.477, 14.859], [0.436, 2.71, 14.662], [7.01, 2.526, 16.303], [4.539, 1.413, 17.307], [1.969, 3.258, 13.944], [1.654, 0.185, 16.374], [0.072, 3.995, 15.904], [7.632, 5.97, 14.86], [5.175, 9.11, 14.793], [4.221, 2.838, 15.129], [8.999, 2.744, 14.599], [5.316, 6.014, 17.723], [7.386, 9.742, 16.859], [2.063, 0.478, 11.779], [8.584, 7.202, 13.012], [5.982, 8.762, 16.322], [7.501, 6.69, 13.72], [3.676, 8.281, 14.725]]}, "structure_after_r2SCAN": {"cell_angstrom": [10.5, 10.5, 29.0], "elements": "O O O Si O O O Si Si Si O O O O Si O O O O O O O O O O Si Si O O O Si Si O Si O O Si O O O Si Si Si O Si O O Si O O O O O O O O Si O Si O O Si Si O Si O Si Si O Si O O O Hf O O Hf O O Hf O O O Hf O O Hf Hf Hf O O Hf Hf O O O Hf Hf O O O O O O O Hf O Hf Hf Hf O O O O O O O Hf O O Hf O O Hf O Hf O O O Hf Hf O Hf O O O O O O O O Hf Hf O O O O Ge O O Ge O O O Ge O B Ge O O Ge Ge O B O O O", "tags": "10011101101011011000001010011010111000100000101001110010001011000011011122122111111212222111221121222212211112121222111122112111111121211222212111111111111111111111111", "positions_angstrom": [[7.608, 0.426, 12.451], [8.244, 7.063, 5.238], [1.873, 1.411, 7.057], [3.112, 3.908, 14.147], [1.82, 5.453, 12.495], [2.455, 6.455, 10.218], [1.326, 9.439, 7.326], [7.071, 6.259, 10.906], [9.7, 2.62, 9.683], [7.905, 9.722, 8.533], [6.16, 2.657, 13.082], [9.821, 8.393, 6.516], [8.462, 6.882, 11.506], [4.059, 4.194, 12.774], [4.308, 3.884, 6.446], [1.704, 8.536, 12.153], [5.373, 3.196, 10.546], [9.495, 9.501, 8.863], [7.973, 9.884, 5.322], [5.726, 4.216, 5.723], [7.394, 2.097, 5.59], [3.8, 10.243, 7.551], [0.079, 1.319, 13.371], [7.485, 3.846, 7.639], [7.336, 5.831, 9.382], [7.238, 3.66, 6.027], [0.405, 1.994, 6.806], [0.346, 2.393, 10.825], [6.469, 5.064, 11.833], [1.698, 5.361, 7.793], [4.919, 8.021, 11.869], [2.68, 9.256, 8.174], [3.101, 4.133, 10.39], [2.48, 9.623, 11.238], [8.389, 1.828, 10.233], [7.784, 0.582, 7.652], [1.443, 4.853, 6.262], [3.001, 4.612, 5.752], [8.833, 4.141, 17.759], [8.394, 4.509, 5.248], [8.338, 4.94, 8.497], [3.43, 1.327, 7.447], [1.965, 6.646, 8.732], [0.536, 7.417, 8.789], [8.307, 0.391, 11.015], [4.382, 4.26, 8.05], [9.335, 4.191, 9.535], [0.031, 8.687, 7.919], [7.431, 8.528, 7.495], [2.201, 9.643, 9.664], [4.065, 9.281, 11.347], [5.658, 8.599, 13.195], [0.649, 3.451, 6.17], [0.347, 5.81, 5.459], [7.376, 9.93, 10.045], [4.195, 2.248, 6.359], [9.213, 5.822, 5.774], [9.158, 5.789, 7.401], [5.574, 3.731, 12.087], [9.852, 1.128, 5.926], [3.916, 6.718, 12.207], [0.475, 1.093, 11.819], [8.248, 0.815, 6.099], [3.086, 7.684, 8.113], [8.273, 8.459, 6.079], [10.147, 2.132, 8.202], [2.938, 5.428, 11.36], [4.191, 3.379, 9.443], [3.798, 1.894, 8.919], [4.014, 1.235, 15.436], [9.619, 7.781, 13.432], [5.972, 7.451, 10.816], [8.728, 0.791, 21.249], [4.804, 9.628, 21.95], [4.537, 2.208, 19.476], [3.53, 2.485, 23.148], [5.004, 5.948, 21.637], [9.156, 9.721, 19.289], [9.062, 7.738, 20.86], [2.602, 4.255, 19.253], [4.013, 4.124, 17.701], [8.477, 8.289, 17.11], [8.59, 6.082, 15.471], [2.424, 7.511, 22.894], [0.922, 6.653, 14.964], [0.636, 4.161, 21.454], [4.898, 2.415, 21.607], [7.358, 0.748, 22.786], [-0.034, 6.157, 21.437], [6.803, 0.103, 17.97], [1.426, 4.618, 17.557], [5.594, 2.732, 17.727], [2.184, 4.164, 22.757], [2.985, 9.466, 23.342], [8.535, 3.76, 21.016], [6.879, 6.4, 20.59], [10.065, 2.359, 21.714], [8.345, 1.084, 18.972], [5.603, 7.896, 22.439], [6.452, 5.736, 23.135], [3.39, 4.068, 21.112], [5.918, 4.134, 21.23], [9.974, 2.262, 19.601], [8.318, 9.269, 22.748], [0.729, 8.106, 21.984], [8.147, 4.006, 15.843], [7.079, 2.744, 19.057], [3.235, 0.734, 18.946], [7.777, 4.762, 19.425], [7.579, 7.37, 22.309], [3.867, 9.38, 19.508], [8.726, 2.418, 23.267], [0.892, 1.804, 16.051], [1.053, 2.494, 23.32], [1.154, 5.92, 23.198], [0.708, 0.502, 21.779], [0.878, 8.54, 19.559], [9.724, 7.76, 18.703], [0.31, 9.48, 15.472], [4.316, 6.087, 19.485], [9.815, 9.598, 21.186], [3.457, 7.538, 21.236], [3.239, 6.765, 17.325], [9.781, 7.818, 15.416], [5.741, 10.305, 23.525], [0.056, 2.901, 17.702], [6.339, 5.097, 17.767], [1.902, 2.419, 18.905], [9.475, 5.871, 19.488], [2.693, 7.729, 19.309], [7.235, 1.318, 14.113], [9.197, 1.482, 17.298], [7.49, 4.062, 22.633], [2.965, 5.249, 15.107], [6.021, 0.687, 21.221], [1.7, 5.995, 19.972], [6.626, 5.039, 14.896], [6.251, 2.501, 23.116], [8.882, 5.794, 22.645], [3.407, 0.689, 21.272], [3.609, 5.776, 23.156], [2.157, 7.234, 13.461], [2.283, 0.884, 22.918], [0.479, 7.119, 17.24], [9.881, 0.004, 11.284], [1.948, -0.202, 17.7], [7.836, 10.142, 15.204], [1.733, 5.91, 16.384], [2.773, 0.311, 15.03], [5.23, 0.351, 14.747], [0.185, 2.638, 14.52], [6.694, 2.526, 16.09], [4.227, 1.252, 17.083], [1.701, 3.248, 13.812], [1.397, 0.115, 16.088], [-0.219, 3.934, 15.712], [7.458, 6.052, 14.63], [4.957, 8.996, 14.716], [3.966, 2.773, 14.99], [8.737, 2.663, 14.385], [4.714, 5.745, 17.806], [7.208, 9.517, 16.679], [2.011, 0.574, 11.767], [8.551, 7.226, 12.824], [5.785, 8.524, 16.204], [7.423, 6.892, 13.575], [3.428, 8.209, 14.675]]}, "run_times": ["melt and quench of 2 cells with the learned potential PET-MAD, 64 runs (167 atoms): 2,628 to 5,734 s each on 4 vCPUs (AMD EPYC, Intel Xeon).", "r²SCAN relaxation, 127 runs (167 atoms): 89 to 947 s each on 16 vCPUs (AMD EPYC, Intel Xeon).", "HSE06 single point, 4 runs (167 atoms): 550 to 1,149 s each on 16 vCPUs (AMD EPYC, Intel Xeon)."]}